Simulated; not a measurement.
{"formula": "Mo3RuBe8", "space_group": "P3m1", "property": "optical response and colour of a metal", "method": {"name": "r²SCAN", "program": "dft", "known_error": "In our tests on 21 metals, its reflectance near 633 nm missed the measured one by 4 percentage points in the median, but by 19 to 28 in copper, TiN and AuAl₂, and in an earlier test by 38 in VN."}, "notes": ["The spectrum is that of independent particles, without local fields or spin–orbit coupling. The free electrons' damping isn't calculated, but taken as 0.1 eV. The transitions between bands are smeared by 0.1 eV, and their lifetimes, which would smooth peaks and dips, are left out.", "A reflectance is a flat surface's at normal incidence, and the colour is that of its mirror reflection in daylight. They and ε are means over polarisations. The film is free-standing and has that mean ε, and the sunlight is AM1.5G. The sphere is far smaller than the wavelength, and a value for a range is a mean over photon energy. The dip is the lowest clear local minimum from 390 to 750 nm, and its place is only rough.", "The lowest plasmon is taken as the first energy at which ε₁ rises through zero with an ε₂ under 2, or under 5 if that zero is sharp. The strongest peak of energy loss can lie far higher. Over 8 eV ε₁ often grazes zero, so the plasmon can be many eV wide, and another zero could have counted. Its energy hasn't been tested against measurement."], "structure": {"cell": {"a": 4.403, "c": 7.206}, "sites": [["Mo", "1a", 0, 0, 0], ["Mo", "1a", 0, 0, 0.3743], ["Mo", "1b", "1/3", "2/3", 0.5016], ["Ru", "1b", "1/3", "2/3", 0.8736], ["Be", "1c", "2/3", "1/3", 0.4431], ["Be", "1c", "2/3", "1/3", 0.9392], ["Be", "3d", 0.4975, 0.5025, 0.1861], ["Be", "3d", 0.8362, 0.1638, 0.6913]], "relaxed_in": "r²SCAN", "starting_structure": "a guess, made by putting other elements into another crystal's structure, and relaxing or resizing it with learned potentials"}, "values": {"unscreened_plasma_energy_of_free_electrons_eV": 3.76, "least_unscreened_plasma_energy_over_polarisations_eV": 3.68, "polarisation_of_plasmon_and_onset": "none, as they are those of the mean ε", "lowest_plasmon_eV": 21.3, "interband_onset_eV": null, "reflectance_percent": {"450 nm": 61, "550 nm": 56, "633 nm": 58, "650 nm": 59}, "permittivity_at_633_nm": {"ε1": 0.84, "ε2": 26}, "dip_in_reflectance": {"wavelength_nm": 570, "reflectance_percent": 55}, "interband_ε2": {"0.5 eV": 73, "0.75 eV": 65, "1 eV": 44, "1.25 eV": 38, "1.5 eV": 32, "2 eV": 26, "3 eV": 20, "5 eV": 8.5}, "colour_CIELAB": {"L*": 80, "a*": 1, "b*": -4, "C*": 4}, "sunlight_absorbed_by_an_opaque_piece_percent": 39, "daylight_through_a_10_nm_film_percent": 16, "width_of_hyperbolic_range_eV": 0.0, "absorption_of_a_small_sphere_in_water_um2_per_um3": {"400 to 700 nm": 10, "700 to 1350 nm": 3.9}, "mean_interband_ε2_from_800_to_2500_nm": 49}, "ground_state": {"method": "r²SCAN", "program": "dft", "energy_above_hull_meV_per_atom": 5, "magnetic_order": "none"}, "notes_on_the_results": {"notes": ["The free electrons' plasma energy is 3.76 eV (3.7 across c and 3.9 along c). The mean ε₁ first rises through zero at 0.68 eV, but with an ε₂ of 71 that is too damped to count as a plasmon. The lowest zero that is sharp, or has little loss, is the plasmon at 21.30 eV.", "The mean ε₂ of the transitions between bands is already over 1 at 0.3 eV, the lowest energy that is looked at, so no onset is given. A clear window, in which it stays under 1 just above the plasmon, is looked for only where the plasmon lies under 5 eV.", "The absorption of a small sphere of it in water has no strong, clear peak between 0.5 and 5 eV, but rises to 59 μm² per μm³ by 5 eV. The sphere's plasmon needs ε₁ near −3.5 and a small ε₂.", "From 7.23 eV to 7.77 eV, ε₁ is negative for one polarisation and positive for another, and that is the widest of several such stretches. But to count as hyperbolic it has to be larger in size than ε₂ in both, and no such range is 0.05 eV wide. Within that stretch it comes nearest at 7.44 eV, where ε is 0.55 + 4.3i across c and −0.59 + 4.4i along c."]}, "run_times": {"this_property": ["r²SCAN single point with independent-particle optics (12 atoms, 600 k-points, 100 bands, k·p interpolation between the k-points): 40 s on 4 vCPUs (AMD EPYC)."]}}